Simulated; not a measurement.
{"step": "CH3C(C)CHC(C)CH3* → CH3C(C)CH* + CH3CC*", "covered_by": "CN*, 2 in the cell, or 2.0 a nm²", "face": "Ru(0001)", "about": "Part of a network of reactions for the thermal atomic layer deposition of Ru on itself. The slab was cut from the crystal at rev-vdW-DF2's lattice (a = 2.711, c = 4.276 Å), and is 6.4 Å thick, with its lowest 50% of atoms held. In rev-vdW-DF2's tests of this slab with Cl, CO and an adatom, a finer k-mesh than the energies' moved an energy of adsorption by up to 0.01 eV (0.5%), a wider cell (where the site was the same) by 0.01 eV (0.6%), and more held layers by 0.07 eV (3.3%), where the percentages are of those energies' mean size.", "method": "Plane-wave PAW DFT in our DFT code. rev-vdW-DF2 made the structures and vibrations, from starts that learned potentials proposed, and r²SCAN+rVV10, optB88-vdW and RPBE are single points on those structures. optB88-vdW is close kin to rev-vdW-DF2, so their agreement shows little. RPBE has no dispersion, so it binds large fragments too weakly, to the slab and to each other. A star marks what is adsorbed. Energies are electronic, with no zero-point energy unless they say so. PET-MAD ran with D3 dispersion. The slab is Ru64, with its lowest 32 atoms held, in a cell of 1.02 nm² by 25 Å, with a dipole correction. Its k-mesh is 2×2 shifted for structures and 3×3 shifted for energies, which are extrapolated from a Gaussian smearing of 0.2 eV. Each energy had a search for lower electronic states. rev-vdW-DF2's also tested for a magnet, and the other methods have spin only where it found one. In a bond or a structure the slab's atoms are marked (s) and the layer's (l), and z is from the slab's highest atom under the layer alone. Atoms count as bonded within 1.22 times the sum of their covalent radii plus 0.1 Å, and hollows of different stacking aren't told apart. Wavenumbers are with the slab held still, so by the reduced mass the stretch of a bond to one of its atoms is too low, by up to about half where that atom is much the lighter. The layer is held still too, so the stretch of a heavy atom's bond to one of its light atoms can be several times too low. The layer's copies are spectators, and whatever the equation names is added to them. Every structure has that same count, which stay whole on the slab but are arranged anew, and its energy is taken against the layer alone, as its own search arranged it, which needn't be the lowest way. What is added can squeeze the spectators into the rest of a small cell, which can cost more than on a wide face at this coverage. Only a metal atom that is added, bare or in a complex, may bond to spectators, and not if one of its ligands is their like. Any other bond to one counts as another species, and so as another step. Whether such a layer would form, or last at a process's temperature, isn't tested here. Each reactant and product is at its lowest found, in a cell of its own with the whole layer.", "the_layer_alone_in_rev-vdW-DF2": {"copies_by_their_bonds": {"C to 3 Ru; N to 2 Ru": 2}}, "search": "The learned potential PET-MAD began 18 scans and 40 guesses with the bonds half made, tried tops in 64 further arrangements of the spectators, and refined the lowest. DFT tried 3 of its lowest paths, and a lower one may exist. Moves between sites, of the spectators too, are taken to be faster than the step.", "known_errors": ["Against 15 barriers of small molecules on Ru, Rh, Ir and NiAl, derived from measurements (three are those of functionals that match molecular beams, one of them RPBE), the mean absolute error was 0.41 eV (46% of the mean size) in rev-vdW-DF2, 0.50 (55%) in r²SCAN+rVV10, 0.35 (39%) in optB88-vdW and 0.16 (18%) in RPBE. On average rev-vdW-DF2 put the 7 from the gas 0.56 eV (77%) too low, the 5 splittings on the surface 0.29 eV (31%) too low and the 3 recombinations 0.28 eV (22%) too high. In rev-vdW-DF2, 29 differences between them of over 0.2 eV (0.87 on average) were 58% off, and 86% had the right sign. So rev-vdW-DF2 missed our pass mark (0.2 eV and 25%, with differences under 50% off and 85% right in sign). RPBE met it. Trends between faces are barely tested. No measured case had a halogen, a precursor or a large ligand, or was on Mo or a silicide.", "That check is of clean faces. Among spectators only two values were checked, water's binding among O on Ru and CO's barrier to burning among O on Rh (with 0.44 of a layer, against the measured 0.5), and the mean absolute error was 0.18 eV (20% of the mean size) in rev-vdW-DF2, 0.33 (37%) in r²SCAN+rVV10, 0.18 (21%) in optB88-vdW and 0.27 (30%) in RPBE. These are too few for a pass.", "A lower arrangement may exist. A fragment that is no step's reactant has seldom had such a start.", "Of 161 random states and tops on covered faces, a search twice as long from another seed found one lower by over 0.1 eV for 29 (18%), by 1.12 eV at most, and only a higher one for 25. It found one for 1 of the 2 that had none.", "In 14 random cases with no spin in the narrower cells, VASP's r²SCAN+rVV10 gave the saddles' heights over their two ends within 0.008 eV of this program's on average (1.0% of their mean size), and 0.04 eV at worst."], "outcome": "The top is a saddle that was converged on DFT's forces, with a negative curvature along its mode. DFT relaxations from its two sides gave the structures before and after it. Those could stop at 0.05 eV/Å, so either may be a shelf and no true minimum.", "top_above_the_reactants_eV": {"covered": {"rev-vdW-DF2": 1.46, "r²SCAN+rVV10": 1.52, "optB88-vdW": 1.54, "RPBE": 1.43, "range": "0.11 eV, 7% of their mean size (0.08 eV without RPBE)"}, "clean": {"rev-vdW-DF2": 1.47, "r²SCAN+rVV10": 1.51, "optB88-vdW": 1.55, "RPBE": 1.47}}, "top_above_the_products_eV": {"covered": {"rev-vdW-DF2": 0.94, "r²SCAN+rVV10": 1.04, "optB88-vdW": 0.94, "RPBE": 1.02, "range": "0.10 eV, 10% of their mean size (0.10 eV without RPBE)"}, "clean": {"rev-vdW-DF2": 0.98, "r²SCAN+rVV10": 1.08, "optB88-vdW": 0.98, "RPBE": 1.06}}, "reaction_energy_eV": {"covered": {"rev-vdW-DF2": 0.52, "r²SCAN+rVV10": 0.49, "optB88-vdW": 0.6, "RPBE": 0.41, "range": "0.19 eV, 38% of their mean size (0.11 eV without RPBE)", "signs": "agree"}, "clean": {"rev-vdW-DF2": 0.49, "r²SCAN+rVV10": 0.43, "optB88-vdW": 0.57, "RPBE": 0.4}}, "rise_of_the_top_from_the_clean_face_eV": {"rev-vdW-DF2": 0.01, "r²SCAN+rVV10": 0.06, "optB88-vdW": 0.0, "RPBE": 0.09, "range": "0.09 eV, of values near zero (0.06 eV without RPBE)", "signs": "too near zero to tell"}, "rates": {"about": "By transition-state theory, at kT/h over the highest in free energy of the top and the two sides, with no tunnelling, diffusion or count of equivalent paths. Where two fragments meet, a constant is per site, and is to be multiplied by both coverages. The adsorbate's atoms vibrate harmonically on a rigid slab, with imaginary modes and those under 50 cm⁻¹ raised to that, which understates the entropy of what is loosely bound. They leave out the layer's own vibrations and the entropy of its arrangements.", "°C": [200, 300, 400], "forward": {"rev-vdW-DF2_zero_point_change_to_the_top_eV": -0.1, "rev-vdW-DF2_prefactor_over_the_top_at_300_°C_per_s": "1.4e+13", "log10_rate_constant_per_s": {"rev-vdW-DF2": [-1.4, 1.2, 3.1], "r²SCAN+rVV10": [-2.1, 0.7, 2.6], "optB88-vdW": [-2.2, 0.5, 2.5], "RPBE": [-1.1, 1.5, 3.3], "range": [1.1, 1.0, 0.8], "range_without_RPBE": [0.8, 0.7, 0.6]}}, "backward": {"rev-vdW-DF2_zero_point_change_to_the_top_eV": 0.02, "rev-vdW-DF2_prefactor_over_the_top_at_300_°C_per_s": "2.4e+12", "log10_rate_constant_per_s": {"rev-vdW-DF2": [2.2, 3.9, 5.2], "r²SCAN+rVV10": [1.1, 3.1, 4.5], "optB88-vdW": [2.2, 3.9, 5.2], "RPBE": [1.3, 3.3, 4.6], "range": [1.1, 0.8, 0.7], "range_without_RPBE": [1.1, 0.8, 0.7]}}}, "in_rev-vdW-DF2": {"apart": {"CH3C(C)CHC(C)CH3*": "C to 3 Ru (×2); C to 1 Ru (×2)", "CH3C(C)CH*": "C to 3 Ru; C to 1 Ru; C to 2 Ru", "CH3CC*": "C to 3 Ru (×2)"}, "along_the_path": {"before": {"eV_against_the_top_on_the_structures_mesh": -1.4, "parting_C2–C7_Å": 1.43, "bonded": "C to 3 Ru (×2); C to 1 Ru (×2)"}, "top": {"eV_against_the_top_on_the_structures_mesh": 0.0, "parting_C2–C7_Å": 2.08, "bonded": "C to 3 Ru (×2); C to 1 Ru (×2); C to 2 Ru"}, "after": {"eV_against_the_top_on_the_structures_mesh": -0.5, "parting_C2–C7_Å": 3.01, "bonded": "C to 3 Ru (×3); C to 2 Ru; C to 1 Ru"}}, "at_the_top": {"bonds_to_the_slab_Å": {"C1–Ru(s)": [1.99, 2.0, 2.2], "C2–Ru(s)": [2.04], "C7–Ru(s)": [2.16, 2.19], "C9–Ru(s)": [2.17], "C10–Ru(s)": [2.0, 2.01, 2.09]}, "own_bonds_Å": {"C1–C2": 1.37, "C2–C3": 1.48, "C7–C9": 1.46, "C9–C10": 1.44, "C9–C11": 1.5}, "bader_charge_e": -1.05, "bader_charges_e": {"C1": -0.41, "C2": -0.17, "C3": 0.06, "C7": -0.32, "C9": -0.05, "C10": -0.47, "C11": 0.03}, "work_function_eV": {"the_layer_alone": 5.67, "with_it": 4.59}, "wavenumbers_cm-1": "369i 117 126 131 156 159 170 294 300 335 369 386 468 503 551 561 568 622 835 880 910 947 967 1002 1028 1068 1194 1294 1339 1350 1406 1408 1417 1423 1456 2925 2926 2928 2983 2988 3017 3038", "to_the_nearest_spectators_Å": ["H6–N(l) 2.62", "H8–N(l) 3.23"], "structure_Å": "C1 0.00 0.00 1.32; C2 0.26 1.14 2.02; C3 0.81 1.54 3.33; H4 1.77 1.03 3.48; H5 0.14 1.22 4.15; H6 0.99 2.62 3.39; C7 -1.45 2.28 1.68; H8 -1.32 3.20 2.28; C9 -2.55 1.41 2.09; C10 -2.74 0.25 1.27; C11 -3.47 1.79 3.22; H12 -3.07 1.38 4.17; H13 -3.56 2.88 3.32; H14 -4.47 1.36 3.06; Ru(s) -1.39 -0.61 0.03; Ru(s) 1.36 -0.58 -0.03; Ru(s) -0.02 1.85 0.12; Ru(s) -2.79 1.89 -0.02; Ru(s) -4.09 -0.53 0.01; N(l) 2.62 4.02 1.88; N(l) -1.38 6.40 1.88"}}, "run_times": ["a search for a fragment's layers with the learned potential PET-MAD (92 atoms): 2,597 s on 16 vCPUs (AMD EPYC).", "anneals by molecular dynamics, and relaxations with a learned potential, and not DFT (68 atoms): 94 s on one shared H100.", "relaxations with a learned potential, and not DFT (68 atoms): 1 s on one shared H100.", "rev-vdW-DF2 relaxation of a slab in our DFT code, 4 runs (68 atoms): 43 to 53 s each on 16 vCPUs (AMD EPYC).", "rev-vdW-DF2 single point on a slab in our DFT code, with a search for lower electronic states, 4 runs (68 to 82 atoms): 57 to 560 s each on 16 vCPUs (AMD EPYC, Intel Xeon).", "a search for a fragment's poses with the learned potential PET-MAD (78 atoms): 294 s on 16 vCPUs (AMD EPYC).", "a search for a step's saddles with the learned potential PET-MAD, 2 runs (78 to 82 atoms): 425 to 705 s each on 16 vCPUs (AMD EPYC).", "a search for a fragment's poses among spectators with the learned potential PET-MAD (82 atoms): 393 s on 16 vCPUs (Intel Xeon).", "rev-vdW-DF2 search for a saddle and its ends in our DFT code, with the learned potential PET-MAD choosing the steps (82 atoms): 1,703 s on 16 vCPUs (AMD EPYC).", "r²SCAN+rVV10 single point on a slab in our DFT code, with a search for lower electronic states, 2 runs (68 to 82 atoms): 273 to 317 s each on 16 vCPUs (AMD EPYC, Intel Xeon).", "optB88-vdW single point on a slab in our DFT code, with a search for lower electronic states, 2 runs (68 to 82 atoms): 56 to 65 s each on 16 vCPUs (AMD EPYC).", "RPBE single point on a slab in our DFT code, with a search for lower electronic states, 2 runs (68 to 82 atoms): 46 to 64 s each on 16 vCPUs (AMD EPYC).", "rev-vdW-DF2 force constants of an adsorbate by finite differences in our DFT code, 3 runs (82 atoms): 528 to 531 s each on 16 vCPUs (AMD EPYC)."]}